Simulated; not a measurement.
{"material": "amorphous Sr₀.₇Hf₀.₃O₁.₃ on Si", "family": "amorphous insulators on silicon, germanium and other cubic channels", "design": {"channel": "Si", "host": "Sr", "guest": "Hf", "share": 0.3, "nitrogen": 0}, "what": "one cell of amorphous Sr₀.₇Hf₀.₃O₁.₃", "formula": "Hf13Sr30O56", "method": "Quenched from the melt with the learned potential PET-MAD, which also gave the vibrations, and relaxed with its cell in r²SCAN (our DFT code). The gap with vibrations is from one snapshot, so its difference from the gap at rest is noisy. A gap is at Γ. It passes over one filled level for every 20 anions, and up to as many empty ones that are spread over fewer than ten atoms. Our DFT code is version 0.2.0, and VASP is version 6.6.1, in our patched build r10. PET-MAD gives forces in two ways, as the gradient of its energy and by a quicker direct prediction, which needn't agree with it. This cell was quenched with the gradient, and the glasses in the method's own check against measurements with the direct forces. The optical permittivity is from r²SCAN in VASP.", "check_against_measurements": {"summary": "This method failed its check, against internal photoemission from one group on 12 channels and photoemission from seven groups on silicon. Between channels, a change in the insulator's conduction edge over the channel's valence edge was 0.68 eV off (root mean square), where 0.5 was allowed and predicting no change gives 0.70. A change of insulator was 0.69 eV off for electrons, against 0.64, and 0.87 for holes, against 0.92. Without silica, both were about twice as far off as predicting no change. Against internal photoemission, the conduction edges of insulators other than silica lay 0.5 eV too low on silicon, on average, and 0.5 eV too high on germanium. Barriers for holes were 0.7 eV too high on average, and Al₂O₃'s and HfO₂'s on silicon 0.9 to 2.3 eV too high. Nine of the alloy channels weren't compared, SiGe among them. The channel's gap, which the barrier for electrons subtracts, is unchecked, as are the density, the permittivity and the bonds.", "properties": {}}, "caveats": ["By our own rule, a cell is partly crystallised if its cations' strongest Bragg peak is over half a perfect crystal's. Glassy ones have 0.15 to 0.4 of it, and some lie between.", "The hybrid's gaps of these glasses can miss those of real films by about 2 eV either way. Silica's is 9.9 eV against a measured 8.9 (Afanas'ev and Stesmans, 2000)."], "quench_ps": 13.8, "partly_crystallised": false, "density_g_cm3": 5.444, "optical_permittivity_zz": 3.23, "gap_ev": {"r2scan": 3.049, "hse06": 3.984, "dielectric_dependent_pbe0": 5.214, "dielectric_dependent_pbe0_with_vibrations": 5.113}, "cations": {"Hf": {"anions_around": 5.308, "median_bond_angstrom": 2.057}, "Sr": {"anions_around": 5.867, "median_bond_angstrom": 2.562}}, "largest_force_left_ev_angstrom": 0.023, "structure_from_learned_potential": {"lattice_angstrom": [[12.141, 0.0, 0.0], [0.0, 12.141, 0.0], [0.0, 0.0, 12.141]], "sites_fractional": [["Hf", 0.2707, 0.9075, 0.6098], ["Hf", 0.5966, 0.4992, 0.3898], ["Hf", 0.0545, 0.4277, 0.6432], ["Sr", 0.8119, 0.8983, 0.0844], ["Sr", 0.282, 0.6239, 0.1075], ["O", 0.0204, 0.7852, 0.3898], ["O", 0.4239, 0.9129, 0.9687], ["Hf", 0.519, 0.8245, 0.0782], ["O", 0.3083, 0.5312, 0.8691], ["O", 0.2464, 0.7457, 0.2661], ["O", 0.2248, 0.0714, 0.6205], ["O", 0.8191, 0.8252, 0.8951], ["O", 0.0198, 0.5057, 0.4984], ["Hf", 0.5432, 0.2422, 0.7598], ["O", 0.5776, 0.1909, 0.6042], ["O", 0.5012, 0.6334, 0.7866], ["O", 0.731, 0.1553, 0.394], ["O", 0.6205, 0.9692, 0.0467], ["Sr", 0.8044, 0.4331, 0.8557], ["O", 0.0812, 0.2763, 0.0409], ["Sr", 0.9554, 0.1729, 0.9254], ["O", 0.165, 0.4799, 0.0404], ["Hf", 0.4885, 0.0745, 0.0168], ["O", 0.328, 0.1158, 0.0404], ["Sr", 0.4992, 0.015, 0.5284], ["O", 0.5124, 0.6055, 0.3036], ["Sr", 0.6295, 0.0336, 0.2652], ["Sr", 0.1209, 0.3704, 0.3478], ["O", 0.7171, 0.364, 0.4957], ["O", 0.6236, 0.3552, 0.2881], ["Sr", 0.4179, 0.7636, 0.3766], ["O", 0.7162, 0.88, 0.6858], ["O", 0.5841, 0.5802, 0.5359], ["Sr", 0.2672, 0.3195, 0.964], ["O", 0.9987, 0.2285, 0.3222], ["Sr", 0.4246, 0.3087, 0.2409], ["Sr", 0.4424, 0.4902, 0.634], ["Sr", 0.3078, 0.033, 0.8458], ["O", 0.0962, 0.5694, 0.7189], ["O", 0.4936, 0.1414, 0.3716], ["Sr", 0.6455, 0.3477, 0.0822], ["O", 0.4742, 0.8835, 0.2206], ["O", 0.1539, 0.3679, 0.7805], ["Sr", 0.8312, 0.3414, 0.3193], ["Sr", 0.3457, 0.0451, 0.2689], ["Sr", 0.6763, 0.7404, 0.3013], ["Sr", 0.8095, 0.2136, 0.6241], ["O", 0.6967, 0.2623, 0.7991], ["Sr", 0.925, 0.0487, 0.322], ["O", 0.6662, 0.7575, 0.1053], ["O", 0.545, 0.1746, 0.1295], ["Hf", 0.1396, 0.5483, 0.8825], ["O", 0.2051, 0.8833, 0.7601], ["O", 0.754, 0.5568, 0.3595], ["O", 0.8458, 0.7224, 0.5662], ["O", 0.9844, 0.8193, 0.7283], ["O", 0.6357, 0.4957, 0.9561], ["Sr", 0.05, 0.7031, 0.5829], ["Sr", 0.1429, 0.1292, 0.4436], ["Sr", 0.714, 0.0067, 0.8358], ["O", 0.4833, 0.3837, 0.4536], ["O", 0.5275, 0.1125, 0.8644], ["O", 0.8499, 0.3438, 0.0455], ["O", 0.8704, 0.091, 0.7689], ["O", 0.9597, 0.037, 0.5112], ["Hf", 0.1661, 0.8434, 0.364], ["Sr", 0.7871, 0.5314, 0.5788], ["Sr", 0.1278, 0.1211, 0.1418], ["Sr", 0.9421, 0.6142, 0.3434], ["O", 0.3589, 0.2185, 0.7579], ["O", 0.59, 0.8575, 0.4514], ["O", 0.1326, 0.1364, 0.8204], ["Sr", 0.8018, 0.8999, 0.493], ["O", 0.2508, 0.2253, 0.2856], ["O", 0.1665, 0.6975, 0.9433], ["O", 0.7751, 0.6193, 0.7634], ["O", 0.907, 0.3827, 0.6821], ["O", 0.1402, 0.2993, 0.567], ["Sr", 0.024, 0.0087, 0.6895], ["Hf", 0.0019, 0.4147, 0.069], ["Hf", 0.2068, 0.2257, 0.7079], ["Sr", 0.3469, 0.7488, 0.8467], ["O", 0.4304, 0.413, 0.0464], ["O", 0.9809, 0.5059, 0.9301], ["O", 0.496, 0.3947, 0.7927], ["O", 0.1354, 0.9881, 0.2923], ["O", 0.2191, 0.7784, 0.5196], ["O", 0.992, 0.4666, 0.2254], ["Hf", 0.4741, 0.511, 0.9154], ["Hf", 0.8312, 0.7702, 0.7325], ["O", 0.9807, 0.0073, 0.0387], ["Hf", 0.6015, 0.2542, 0.4423], ["Sr", 0.6721, 0.6787, 0.9227], ["Sr", 0.5755, 0.7516, 0.6319], ["Sr", 0.0428, 0.849, 0.9129], ["O", 0.3103, 0.949, 0.4396], ["O", 0.4553, 0.6801, 0.0125], ["O", 0.4191, 0.8845, 0.6636], ["O", 0.7873, 0.9091, 0.282]]}, "structure_after_r2scan": {"lattice_angstrom": [[12.152, 0.261, 0.152], [0.261, 12.178, -0.336], [0.152, -0.336, 12.064]], "sites_fractional": [["Hf", 0.2714, 0.9074, 0.6097], ["Hf", 0.5955, 0.4973, 0.3851], ["Hf", 0.0538, 0.4289, 0.6484], ["Sr", 0.814, 0.8825, 0.0833], ["Sr", 0.2949, 0.6077, 0.1135], ["O", 0.0264, 0.7912, 0.3984], ["O", 0.4222, 0.9152, 0.973], ["Hf", 0.5172, 0.8251, 0.0788], ["O", 0.3054, 0.5396, 0.8751], ["O", 0.2547, 0.7408, 0.2663], ["O", 0.2191, 0.0702, 0.6205], ["O", 0.8231, 0.8231, 0.8899], ["O", 0.0268, 0.5032, 0.5036], ["Hf", 0.543, 0.2396, 0.7588], ["O", 0.5845, 0.1904, 0.5998], ["O", 0.4976, 0.635, 0.786], ["O", 0.7356, 0.1535, 0.3755], ["O", 0.6193, 0.9631, 0.0459], ["Sr", 0.8082, 0.4332, 0.8568], ["O", 0.0837, 0.2809, 0.0463], ["Sr", 0.9518, 0.1755, 0.9391], ["O", 0.1601, 0.4844, 0.0443], ["Hf", 0.4906, 0.075, 0.0132], ["O", 0.3316, 0.1255, 0.0409], ["Sr", 0.4968, 0.0194, 0.5253], ["O", 0.5118, 0.598, 0.2968], ["Sr", 0.6335, 0.0324, 0.2559], ["Sr", 0.1154, 0.3687, 0.3522], ["O", 0.7181, 0.3598, 0.4933], ["O", 0.6248, 0.3501, 0.2836], ["Sr", 0.4198, 0.7576, 0.3839], ["O", 0.7216, 0.8766, 0.6861], ["O", 0.5751, 0.5844, 0.5327], ["Sr", 0.2689, 0.3211, 0.9662], ["O", 0.0013, 0.2207, 0.3131], ["Sr", 0.4243, 0.2997, 0.2486], ["Sr", 0.4396, 0.4938, 0.633], ["Sr", 0.311, 0.0341, 0.845], ["O", 0.0901, 0.5736, 0.7264], ["O", 0.4966, 0.1397, 0.3693], ["Sr", 0.6397, 0.3533, 0.0754], ["O", 0.4795, 0.8787, 0.2294], ["O", 0.1522, 0.3742, 0.7857], ["Sr", 0.8318, 0.3385, 0.3025], ["Sr", 0.3441, 0.0386, 0.27], ["Sr", 0.6709, 0.7358, 0.2949], ["Sr", 0.8149, 0.2095, 0.62], ["O", 0.6907, 0.2623, 0.8068], ["Sr", 0.9212, 0.0442, 0.3168], ["O", 0.6643, 0.7531, 0.0991], ["O", 0.5499, 0.1773, 0.1235], ["Hf", 0.1342, 0.5522, 0.8891], ["O", 0.204, 0.8852, 0.7602], ["O", 0.751, 0.5513, 0.3571], ["O", 0.8561, 0.7112, 0.5565], ["O", 0.984, 0.827, 0.7164], ["O", 0.6339, 0.4996, 0.9489], ["Sr", 0.0661, 0.6979, 0.5819], ["Sr", 0.1345, 0.1286, 0.4454], ["Sr", 0.7228, 0.0094, 0.8396], ["O", 0.4838, 0.384, 0.4509], ["O", 0.5295, 0.1097, 0.8607], ["O", 0.8513, 0.3482, 0.0507], ["O", 0.8731, 0.0975, 0.7756], ["O", 0.9487, 0.0512, 0.5138], ["Hf", 0.1709, 0.8439, 0.364], ["Sr", 0.7869, 0.5256, 0.5739], ["Sr", 0.1238, 0.1296, 0.1511], ["Sr", 0.9355, 0.6219, 0.3581], ["O", 0.358, 0.2146, 0.7604], ["O", 0.5919, 0.8526, 0.457], ["O", 0.1327, 0.1429, 0.8245], ["Sr", 0.8102, 0.8929, 0.4915], ["O", 0.2505, 0.2211, 0.2926], ["O", 0.154, 0.7044, 0.9473], ["O", 0.7796, 0.6184, 0.7559], ["O", 0.9067, 0.3819, 0.6784], ["O", 0.1412, 0.2965, 0.5711], ["Sr", 0.0244, 0.013, 0.6872], ["Hf", 0.0013, 0.4217, 0.0734], ["Hf", 0.2059, 0.2261, 0.712], ["Sr", 0.3359, 0.7477, 0.8575], ["O", 0.4274, 0.4255, 0.0451], ["O", 0.9755, 0.5118, 0.9384], ["O", 0.4901, 0.3942, 0.7873], ["O", 0.1381, 0.9835, 0.2887], ["O", 0.2334, 0.7726, 0.5162], ["O", 0.9876, 0.4672, 0.2347], ["Hf", 0.4728, 0.5153, 0.9129], ["Hf", 0.8372, 0.766, 0.7256], ["O", 0.9663, 0.0121, 0.0483], ["Hf", 0.6069, 0.2538, 0.438], ["Sr", 0.6671, 0.6802, 0.9096], ["Sr", 0.5748, 0.7575, 0.6338], ["Sr", 0.0401, 0.8581, 0.9057], ["O", 0.3056, 0.9467, 0.4387], ["O", 0.4525, 0.6826, 0.0139], ["O", 0.4191, 0.8969, 0.6624], ["O", 0.7898, 0.895, 0.2839]]}, "run_times": ["r²SCAN and HSE06 on the channel's crystal in our DFT code (8 atoms): 26 s on 16 vCPUs (Intel Xeon).", "melt and quench of the insulator on the channel with PET-MAD, 10 runs (212 atoms): 420 to 1,665 s each on 16 vCPUs (AMD EPYC, Intel Xeon).", "r²SCAN relaxation of the stack in our DFT code, 10 runs (212 atoms): 144 to 443 s each on 16 vCPUs (AMD EPYC, Intel Xeon).", "melt, quench and vibrations of the glass with PET-MAD, on its energy's gradient, 6 runs (99 atoms): 1,680 to 2,573 s each on 4 vCPUs (Intel Xeon).", "r²SCAN relaxation of the glass in our DFT code, 6 runs (99 atoms): 107 to 550 s each on 16 vCPUs (AMD EPYC).", "levels of the glass in our DFT code, once with HSE06 and twice with dielectric-dependent PBE0, 6 runs (99 atoms): 433 to 685 s each on 16 vCPUs (AMD EPYC, Intel Xeon)."]}